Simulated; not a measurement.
{"formula": "Ti6Sn2Si", "space_group": "P-62m", "property": "orbital make-up of the electronic states", "method": {"name": "r²SCAN, with Löwdin's projections of the states", "program": "our DFT code", "known_error": "In our tests on 61 crystals, our DFT code and VASP agreed within 0.05 eV on a centre and 1 point on a share nine times in ten, but another choice of orbitals often changes a share by 10 to 60% of itself, and typically moves a centre by 0.1 eV, or by 0.3 for an early metal's d and 0.7 for a metal's p."}, "notes": ["Our DFT code projects the states on free atoms' orbitals, made orthogonal by Löwdin's method, and our own script averages over energy, so counts and shares are approximate.", "A shell's centre is the mean energy of the middle 80% of its filled states, over all its element's atoms, and its marks are the means around their 10% and 90% points. Its count includes its share of the bonds, so a formally empty shell has one too.", "Energies are from the Fermi level, and states are counted down to −17 eV. A shell may have gaps between its marks, so its centre is a mean and needn't be a level. Weight in a distant band can pull a mark far out, and the centre too.", "Densities of states are of both spins, and are converged to about 5%, except beside narrow peaks and in dips. Those at the Fermi level are averaged over about 0.1 eV, so beside a steep edge they take in its tail.", "The rest of the states lies in shells that aren't named, such as most elements' outer s, or in no orbital, as between the atoms. Most metals' empty p shells aren't projected on, so their neighbours' counts and shares take in part of that weight.", "These states are calculated without spin–orbit coupling, which would split Sn 5p."], "values": {"filled_shells": {"Ti 3d": {"electrons_per_atom": 3.0, "centre_eV": -1.29, "lower_mark_eV": -3.9, "upper_mark_eV": -0.3}, "Sn 5s": {"electrons_per_atom": 1.4, "centre_eV": -7.96, "lower_mark_eV": -9.1, "upper_mark_eV": -5.3}, "Sn 5p": {"electrons_per_atom": 3.2, "centre_eV": -2.74, "lower_mark_eV": -4.6, "upper_mark_eV": -1.3}, "Si 3p": {"electrons_per_atom": 3.2, "centre_eV": -3.05, "lower_mark_eV": -4.4, "upper_mark_eV": -1.8}}, "states_at_the_fermi_level_per_eV_per_atom": 0.5, "mean_states_per_eV_per_atom_in_ranges_from_the_fermi_level": {"−1.5 to 0 eV": 0.99, "−0.3 to 0 eV": 0.58, "0 to 0.3 eV": 0.45, "0 to 1.5 eV": 0.81}, "shares_at_the_fermi_level_percent": {"Ti 3d": 91, "Sn 5p": 4, "the rest": 4}, "states_at_the_fermi_level_per_eV_per_atom_of_its_element": {"Ti 3d": 0.68, "Sn 5s": 0.003, "Sn 5p": 0.099, "Si 3p": 0.02}}, "structure": {"cell": {"a": 7.176, "c": 3.608}, "sites": [["Ti", "3f", 0.2395, 0, 0], ["Ti", "3g", 0.6195, 0, 0.5], ["Sn", "2c", "1/3", "2/3", 0], ["Si", "1b", 0, 0, 0.5]], "relaxed_in": "r²SCAN", "starting_structure": "a calculated one from the Open Quantum Materials Database"}, "ground_state": {"method": "r²SCAN", "program": "our DFT code", "energy_above_hull_meV_per_atom": 7, "magnetic_order": "none"}, "notes_on_the_results": {"notes": ["Within 1.5 eV of the Fermi level the density of states, per eV and atom and averaged over about 0.1 eV, is highest (2.07) at −0.80 eV. It stays above half of that from −1.03 to −0.38 eV. Within 1.5 eV of the Fermi level it is lowest (0.25) at −1.45 eV."]}, "run_times": {"this_property": ["Our DFT code, r²SCAN single point with density of states (9 atoms, 360 k-points, 2,178-point k-mesh for the density of states): 23 s on 16 vCPUs (AMD EPYC)."]}}